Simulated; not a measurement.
{"formula": "K8OBr3Cl3", "space_group": "R-3m", "property": "effective masses", "method": {"name": "r²SCAN+rVV10 without spin–orbit coupling or phonons, as the bare bands' conductivity masses, averaged over each edge's carriers at 300 K", "program": "The DFT code and BoltzTraP2 26.3.1", "known_error": "We have no test on bands as narrow as its holes', whose masses depend strongly on the functional, and whose real carriers often hop as small polarons, while in our tests the electrons' masses of 12 semiconductors were 8% off HSE06's."}, "notes": ["A carrier's mass is the harmonic mean over directions.", "The distance to the next band is the least at one k-point, among the states within 0.1 eV of the edge.", "A density-of-states mass gives the effective density of states at 300 K, and can lie under the conductivity mass where a band isn't parabolic.", "Values are capped at 50 mₑ. A heavier mass is only rough, and the interpolation's noise can make it far too light.", "The remaining notes are on the crystal's structure and ground state.", "The gap in r²SCAN+rVV10 is typically 20 to 30% too narrow, by our tests."], "values": {"electron_mass_mₑ": 0.57, "electron_masses_by_direction_mₑ": {"in the ab plane": 0.56, "along c": 0.59}, "electron_density_of_states_mass_mₑ": 0.55, "effective_density_of_conduction_states_at_300_K_per_cm3": 1e+19, "conduction_bottom_at": "Γ", "distance_to_the_next_conduction_band_eV": 1.56, "hole_mass_mₑ": "over 50", "hole_masses_by_direction_mₑ": {"in the ab plane": "over 50", "along c": "over 50"}, "hole_density_of_states_mass_mₑ": 31, "effective_density_of_valence_states_at_300_K_per_cm3": 4.2e+21, "valence_top_at": "Γ", "distance_to_the_next_valence_band_eV": 0.0}, "structure": {"cell": {"a": 8.87, "c": 22.338}, "sites": [["K", "6c", 0, 0, 0.2544], ["K", "18h", 0.1399, 0.8601, 0.0664], ["O", "3a", 0, 0, 0], ["Br", "9d", 0.5, 0, 0.5], ["Cl", "9e", 0.5, 0, 0]], "relaxed_in": "r²SCAN+rVV10", "starting_structure": "a calculated one from the Alexandria database"}, "ground_state": {"method": "r²SCAN+rVV10", "program": "dft", "energy_above_hull_meV_per_atom": 22, "magnetic_order": "none"}, "notes_on_the_results": {"notes": ["Holes, whose edge lies at Γ: 200 mₑ in the ab plane and 110 along c, with a harmonic mean of 160. Their density-of-states mass, with all bands and valleys, is 30.5 mₑ. At the edge's own wavevector, the next band lies 0.02 eV lower. Among the states within 0.1 eV of the edge, that vertical distance falls to zero."]}, "run_times": {"this_property": ["r²SCAN+rVV10 single point with band energies, 5 runs (15 atoms, 25 k-points): from 9 s (bands at 19 k-points) to 49 s (bands at 320 k-points) on 16 vCPUs (Intel Xeon), summing to 2.0 min.", "BoltzTraP2, band interpolation and Boltzmann transport (15 atoms, 4 bands, 116 irreducible k-points): 3 s on 4 vCPUs (Intel Xeon).", "Together these used 33 vCPU-minutes."]}}